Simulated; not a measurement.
{"formula": "YbS2Cl2", "space_group": "P-1", "property": "electric field gradients and quadrupole couplings", "method": {"name": "r²SCAN+rVV10", "program": "dft", "known_error": "In our tests on 74 crystals, none a known magnet or with a U, 83 quadrupole couplings lay typically 10% from the measured ones, but small ones can be far off, and in four salts with nearly degenerate d orbitals Fe's Mössbauer splittings were mostly 1.6 to 3 times too large."}, "notes": ["The gradients are for atoms at rest. Vzz is the tensor's principal value of largest size. A coupling is the size of eQVzz/h, for the isotope's tabulated quadrupole moment Q (Stone, IAEA, INDC(NDS)-0833, 2021). A site's number counts its element's sites in the structure's order.", "Spin–orbit coupling is left out, which can move the gradients at and beside Yb. In our tests it moved some heavy elements' by next to nothing, and Bi's in Bi₂Se₃ by over half.", "The gradients are those of the magnetic state, whose order, uneven filling of the orbitals or slight distortion can give a site a gradient or an asymmetry that the structure's symmetry forbids. Where it makes a site's atoms differ, the largest is given. An NQR line leaves out the hyperfine field of that order, which would split it.", "The remaining notes are on the crystal's structure and ground state.", "r²SCAN binds trivalent Yb too weakly, by about 0.6 eV for each Yb atom beyond its usual error, and divalent YbCl₂ by 0.4, in our tests against measurement. It also puts Yb's filled 4f levels too high, which narrows the gap of a compound of divalent Yb or closes it.", "r²SCAN+rVV10 can give a metal moments that are too large, or that the real one lacks, and can choose the wrong order."], "caution": "Some of these results are doubtful; see the notes after them.", "structure": {"cell": {"a": 4.308, "b": 6.748, "c": 8.44, "alpha": 88.92, "beta": 83.95, "gamma": 90.03}, "sites": [["Yb", "2i", 0.2264, 0.2495, 0.1027], ["S", "2i", 0.1936, 0.7934, 0.4396], ["S", "2i", 0.208, 0.1967, 0.4369], ["Cl", "2i", 0.281, -0.0017, 0.8483], ["Cl", "2i", 0.2826, 0.5025, 0.8406]], "relaxed_in": "r²SCAN+rVV10", "starting_structure": "a calculated one from the Alexandria database"}, "values": {"sites": {"Yb": {"Vzz_1e21_V_per_m2": null}, "S1": {"Vzz_1e21_V_per_m2": 13.8, "asymmetry": 0.67, "isotope": "33S", "quadrupole_coupling_size_MHz": 23.2, "highest_NQR_line_MHz": 12.4}, "S2": {"Vzz_1e21_V_per_m2": 12.2, "asymmetry": 0.56, "isotope": "33S", "quadrupole_coupling_size_MHz": 20.5, "highest_NQR_line_MHz": 10.8}, "Cl1": {"Vzz_1e21_V_per_m2": -3.15, "asymmetry": 0.25, "Vzz_axis": "at 68° to its shortest bond (to Yb)", "isotope": "35Cl", "quadrupole_coupling_size_MHz": 6.23, "highest_NQR_line_MHz": 3.15}, "Cl2": {"Vzz_1e21_V_per_m2": -2.96, "asymmetry": 0.64, "Vzz_axis": "at 68° to its shortest bond (to Yb)", "isotope": "35Cl", "quadrupole_coupling_size_MHz": 5.85, "highest_NQR_line_MHz": 3.12}}}, "ground_state": {"method": "r²SCAN+rVV10", "program": "dft", "energy_above_hull_meV_per_atom": 90, "magnetic_order": "ferromagnetic", "kind_of_order_is_decided_in_this_method": false}, "notes_on_the_results": {"notes": ["In 10²¹ V/m², Vzz comes out as −0.7 (asymmetry 0.60) at Yb. That isn't given as a value, since the f shell may be partly filled, and this calculation can't be relied on for which of its orbitals are filled.", "By Löwdin's projections, Cl1's p orbital along the axis of Vzz holds 1.83 electrons, and the two across it 1.79 each on average; Cl2's p orbital along the axis of Vzz holds 1.83 electrons, and the two across it 1.79 each on average. These counts move charge from anions to cations, so they compare only between sites with like neighbours, and to about 0.03 electron. In our tests an imbalance of under 0.2 electron followed the gradient poorly.", "At S1 and S2, a coarser mesh of k-points may change the gradient by up to a quarter, or by 0.04 × 10²¹ V/m² where it is small.", "The remaining notes are on the crystal's structure and ground state.", "The crystal's relaxation moved far from the starting structure.", "The magnetic order is undecided, since the lowest states are too close to rank with confidence.", "With an open 4f shell on Yb, the crystal may really have a gap: in our tests r²SCAN left none in NaYbS₂, to which HSE06 gave 2.2 eV.", "Spin–orbit coupling takes the ground state's largest spin moment from 0.32 to 0.22 μB."]}, "run_times": {"this_property": ["r²SCAN+rVV10 single point with electric field gradients, 2 runs (10 atoms, spin-polarised): 5.3 min (792 k-points) and 7.5 min (1,680 k-points) on 16 vCPUs (Intel Xeon).", "r²SCAN+rVV10 single point (10 atoms, 384 k-points, spin-polarised): 2.5 min on 16 vCPUs (Intel Xeon).", "Together these used 4.1 vCPU-hours."]}}